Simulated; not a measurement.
{"subject": "3C-SiC with In on 3.7% of the C sites (1.8×10²¹ cm⁻³)", "series": ["Dopants on 3.7% of the C sites of 3C-SiC (1.8×10²¹ cm⁻³)", "In on C in 3C-SiC"], "host": {"name": "3C-SiC", "space_group": "F-43m", "conventional_vectors_ang": {"a": [4.357, 0.0, 0.0], "b": [0.0, 0.0, 4.357], "c": [0.0, -4.357, 0.0]}, "about": "Its lattice was relaxed beforehand in our DFT code, with r²SCAN.", "conduction_edge_at": "X", "valence_edge_at": "Γ"}, "cell": {"about": "One neutral dopant in a periodic cell with the undoped lattice, so the dopants form an ordered array, all of them substitutional, with no pairs, clusters or compensating defects. It doesn't show whether so much can be dissolved, or how much of it would be active in a real sample. In particular, one neutral dopant can't form a negative DX centre by taking another's electron.", "formula": "Si27C26In", "nearest_dopants_apart_ang": 9.2, "vectors_ang": [[0.0, 6.535, 6.535], [6.535, 0.0, 6.535], [6.535, 6.535, 0.0]]}, "structure": {"method": "r²SCAN in VASP 6.6.1 (our patched build), on a k-mesh of 3×3×3, through Γ, with our own optimiser. PBEsol first relaxed 6 starts with no symmetry in a cell of 64 atoms: the dopant on its site, with its neighbours moved out or in, with a bond broken in either of two ways, and shaken. r²SCAN then relaxed the lowest few there, each with the symmetry that it nearly had, and the best once more with no symmetry and a bond stretched. The lowest, and up to three others that might be lower at this concentration, were then relaxed in this cell. A form with less symmetry is taken only if it's lower by about 0.03 eV. In r²SCAN, a dopant whose valence differs from the replaced atom's began with a moment, and unless one is given lost it, or was lower without it. A hybrid's own relaxation, which wasn't run, might trap a carrier that this leaves free.", "site": "C site, beside 4 Si", "point_group": "-43m", "keeps_the_site's_symmetry": true, "dopant's_move_ang": 0.0, "bonds_ang": ["Si 2.266", "Si 2.266", "Si 2.266", "Si 2.266"], "the_replaced_atom's_bonds_ang": ["Si 1.887", "Si 1.887", "Si 1.887", "Si 1.887"], "atoms_near_the_dopant_ang": ["In 0.000 0.000 0.000", "Si -1.308 1.308 1.308", "Si -1.308 -1.308 -1.308", "Si 1.308 1.308 -1.308", "Si 1.308 -1.308 1.308", "C 2.226 2.226 0.014", "C -2.226 -2.226 0.014", "C 2.226 0.014 2.226", "C -0.014 -2.226 2.226", "C -2.226 0.014 -2.226", "C -0.014 2.226 -2.226", "C 0.014 2.226 2.226", "C -2.226 -0.014 2.226", "C -2.226 2.226 -0.014", "C 0.014 -2.226 -2.226", "C 2.226 -0.014 -2.226", "C 2.226 -2.226 -0.014", "Si 1.090 3.274 1.090", "Si -3.274 -1.090 1.090", "Si 1.090 1.090 3.274", "Si -1.090 -1.090 3.274", "Si -3.274 1.090 -1.090", "Si -1.090 3.274 -1.090", "Si 1.090 -1.090 -3.274", "Si 1.090 -3.274 -1.090", "Si 3.274 -1.090 -1.090", "Si 3.274 1.090 1.090", "Si -1.090 -3.274 1.090", "Si -1.090 1.090 -3.274"]}, "lattice_strain": {"method": "r²SCAN in VASP 6.6.1 (our patched build): the doped cell's stress, less the undoped cell's and corrected for the plane waves' cutoff and the forces left on its atoms, over the host's stiffness. This is the strain that would free the cell, to first order, averaged over the dopant's orientations. It includes the free carriers' own effect. The bands below are at the undoped lattice, and the gap's further change is the undoped host's under this strain, in r²SCAN.", "known_error": "Against measured lattices, for 17 dopants in Si, Ge, diamond, GaAs, GaSb and two oxides, the median error in the strain over the dopants' density was 0.25 Å³, or 9%, with every sign right, which passed our check. In those oxides, Nb's in SrTiO₃ was 1% too large, and Sn's in In₂O₃ 37% too small. It has no layered host.", "mean_linear_strain_percent": 1.35, "linear_strain_over_the_dopants'_density_ang3": 7.53, "gap's_further_change_eV": 0.026}, "bands": {"method": "Each method is a self-consistent run in VASP 6.6.1 (our patched build) on the structure above, with a Gaussian smearing of 0.08 eV and no spin–orbit coupling. Our own script unfolds its orbitals by projecting them on the host's Bloch states. A doped cell's band edge is where most of the weight of the host's edge state has gone, so the dopant's own states may lie in the gap beyond it. Where the dopant splits degenerate states, an edge or valley is the mean of those that fold onto one k-point of the cell. Changes are from the same cell with no dopant, and an edge's own shift is against the mean potential at the cores of the host's atoms beyond the dopant's neighbours. A share on an atom is that of the weight within all the atoms' spheres. Carriers count as free where over half of their orbital (or 35%, if that gives a whole number of them) lies on the host's few states nearest the edge, or nearly all on its nearest dozen, and the edge itself holds some. Two filled orbitals that share one such state evenly count as one. The plane waves reach 430 eV, with the PAW files C_GW, In_d_GW and Si_GW. The undoped host's Fermi surface for that many carriers comes from fine k-meshes of its primitive cell, in the same method, at 0 K, and gives the rigid bands' values. The unfolded band's shift and slope at one pair of k-points then give the values with the dopant, and those with the same carriers in a uniform background in its place. Those points lie away from the array's Bragg planes, on HSE06's surface for the nearest of 0.5, 1, 2 or 3 carriers in the cell. An ordered array also slows an orbital just by mixing in the host's states that it folds nearby, as a random alloy wouldn't. So the slope is divided by that which the same mixture of up to 14 of the nearest would have in the rigid bands. The Fermi level and the edges keep the array's repulsion between those states, except among nearly level ones, whose mean is taken. The optical mass is ne²/ε₀ωp², with ωp unscreened, so a measured plasma edge lies lower by about √ε∞. It has no enhancement by phonons. None of these functionals has the carriers' dynamical screening, which narrows a real doped crystal's gap, and only the hybrid has part of their exchange. The array folds host states near the conduction edge onto each other, and the dopant's self-consistent potential mixes them. The scattering potential is the root-mean-square matrix element between those that first become nearly level, about 0.89 eV from the edge and 0.96 Å⁻¹ apart, times the cell's volume. Where a second band is nearly level at the same wavevector, the mean includes the element with it too, which may be zero by symmetry. In the Born approximation the rate of scattering between them goes as its square. It isn't a mobility, and says nothing of scattering between other states. It's left out where the dopant mixes them strongly with further levels. The array folds host states near the valence edge onto each other, and the dopant's self-consistent potential mixes them. The scattering potential is the root-mean-square matrix element between those that first become nearly level, about 0.26 eV from the edge and 0.83 Å⁻¹ apart, times the cell's volume. Where a second band is nearly level at the same wavevector, the mean includes the element with it too, which may be zero by symmetry. In the Born approximation the rate of scattering between them goes as its square. It isn't a mobility, and says nothing of scattering between other states. It's left out where the dopant mixes them strongly with further levels. Levels are from the doped cell's valence edge, and their ranges are over the k-points that were run. The dopant's own are the states with over a quarter of their weight on it, within the energies that were looked at.", "known_error": "The masses missed our check against measured plasma energies: for 10 pairs of host and dopant, HSE06's median error was 32%, and the meta-GGAs' 19 to 34%. In HSE06, Mo in In₂O₃ got no mass, and counts as a miss. P in Ge was within 1%, Sn in In₂O₃ about 10% too light, C in GaAs 45% too heavy, and Nb in SrTiO₃ 65% too light. Two labs' masses for Al in ZnO themselves differ by a factor of 1.8. The rise of the absorption edge, or of the Fermi level over the valence edge, missed our check: for 10 donors in oxides and GaN, HSE06's was always above the measured one, by a median of 0.24 eV, or 82%, and the meta-GGAs' by 0.23 to 0.29 eV. It had the right order in 39 of the 41 pairs of one lab's samples that differ by over 0.05 eV. The gap's narrowing by carriers missed our check: for Si in β-Ga₂O₃ and Zn in GaAs, HSE06 gave only about 12% of that inferred from measurements, and the meta-GGAs about 5%. Which of a dopant's carriers are bound, and its own levels, weren't checked against measurements, and one dopant in a cell can't be a mixture of charge states. Mo on 6.25% of In₂O₃'s In sites has no free electrons here in HSE06, though measured Mo-doped films have 2 to 5×10²⁰ cm⁻³. In our tests on F in ZnO and Al in Si, a cutoff of 620 eV with finer grids moved the meta-GGAs' change of gap, Fermi level and mass by at most 1%. For Al in 54 atoms of Si, a finer k-mesh moved HSE06's by 3%, 1% and under 1%. The array's shape matters. For 147 dopants in two shapes of cell, scaled to one concentration, r²SCAN's change of gap differed by a median of 0.012 eV (28% of it), and for one in ten by over 0.04 eV, or more than its own size. Between two shapes of cell, for 120 donors and acceptors in r²SCAN, the dopant's effect on the Fermi level differed by a median of 0.006 eV (2% of its depth), and for one in ten by over 0.04 eV (9%). Its effect on the mass differed by under 4% of the mass for nine in ten.", "HSE06, a screened hybrid": {"k_mesh": "2×2×2, through Γ", "spin": "It was started with a moment, and the array's moments are all parallel. An edge's level is the two spins' mean.", "outcome": "States that aren't host-like lie at the Fermi level and pin it, so each dopant gives about 0.05 free electrons to the host's conduction band, or 9.0×10¹⁹ cm⁻³. That is our estimate of what the band holds once it has one Fermi level with those states, whose own levels are held fixed. The run's coarse k-mesh counts 0.36. It's more sensitive still to the dopant's bonds, which are r²SCAN's in every method. ", "moment_bohr_magnetons": {"in_the_dopant's_sphere": 0.3, "in_its_neighbours'": 0.28}, "undoped_gap_eV": 2.224, "gap_change_eV": 0.246, "conduction_edge": {"shift_eV": -0.009, "weight_kept_percent": 90, "on_the_dopant_percent": 7.1, "minority_spin_over_majority_eV": 0.131}, "valence_edge": {"shift_eV": -0.254, "weight_kept_percent": 78, "on_the_dopant_percent": 0.8, "split_in_the_majority_spin_between": [{"shift_eV": -0.265, "weight_percent": 78}, {"shift_eV": 1.946, "weight_percent": 12}], "minority_spin_over_majority_eV": 0.021}, "free_electrons": {"with_the_dopant": {"fermi_level_above_the_conduction_edge_eV": 0.095, "fermi_level_above_the_valence_edge_eV": 2.565}, "undoped_with_rigid_bands": {"fermi_level_above_the_conduction_edge_eV": 0.11, "optical_mass_in_electron_masses": 0.294, "unscreened_plasma_energy_eV": 0.648, "states_at_the_fermi_level_per_eV_cm3": 1.2e+21}}, "conduction_band_at_the_level_that_0.5_electrons_for_each_dopant_would_reach": {"slope_over_the_undoped_band's": 1.07, "with_only_the_seven_nearest_put_down_to_the_array": 1.06, "with_the_array's_own_slowing": 0.93, "weight_kept_percent": 77, "on_the_dopant_percent": 11.0, "mostly_in_its_shell": "p", "on_the_replaced_atom_when_undoped_percent": 1.1}, "scattering_potential_for_electrons_eV_ang3": 130.0, "impurity_bands_in_the_gap": [{"spin": "majority", "range_at_its_few_k_points_eV": [0.61, 2.2], "on_the_dopant_percent": 36, "on_its_neighbours_percent": 30, "can_hold_electrons": 1}, {"spin": "minority", "range_at_its_few_k_points_eV": [1.22, 2.84], "on_the_dopant_percent": 35, "on_its_neighbours_percent": 31, "can_hold_electrons": 1}, {"spin": "majority", "range_at_its_few_k_points_eV": [1.5, 2.2], "on_the_dopant_percent": 30, "on_its_neighbours_percent": 26, "can_hold_electrons": 2}], "dopant's_own_levels": [{"shell": "p", "spin": "majority", "range_at_its_few_k_points_eV": [0.61, 0.69], "on_the_dopant_percent": 37}, {"shell": "p", "spin": "minority", "range_at_its_few_k_points_eV": [1.22, 1.28], "on_the_dopant_percent": 37}, {"shell": "p", "spin": "majority", "range_at_its_few_k_points_eV": [1.72, 2.2], "on_the_dopant_percent": 29}, {"shell": "p", "spin": "minority", "range_at_its_few_k_points_eV": [2.58, 2.58], "on_the_dopant_percent": 29}], "energies_looked_at_eV": [-1.1, 6.0], "notes": ["The sampled k-points lie too far beyond this Fermi surface to give a mass with the dopant.", "Its k-mesh is too coarse to give a wide band's mean level or filling, and may part one such band into several entries."]}, "r²SCAN, a meta-GGA": {"k_mesh": "6×6×6, through Γ", "spin": "It was started with a moment, and the array's moments are all parallel. An edge's level is the two spins' mean.", "outcome": "It gives no free carriers to the host's bands. The Fermi level lies in a partly filled band of the dopant's own making.", "moment_bohr_magnetons": {"cell": 0.62, "in_the_dopant's_sphere": 0.13, "in_its_neighbours'": 0.12}, "undoped_gap_eV": 1.72, "gap_change_eV": 0.274, "conduction_edge": {"shift_eV": 0.02, "weight_kept_percent": 89, "on_the_dopant_percent": 7.4, "minority_spin_over_majority_eV": 0.024}, "valence_edge": {"shift_eV": -0.254, "weight_kept_percent": 79, "on_the_dopant_percent": 0.9, "split_in_the_majority_spin_between": [{"shift_eV": -0.259, "weight_percent": 79}, {"shift_eV": 1.985, "weight_percent": 10}], "minority_spin_over_majority_eV": 0.009}, "valence_band_at_the_level_that_one_hole_for_each_dopant_would_reach": {"slope_over_the_undoped_band's": 0.71, "at_each_pair_of_k_points": [0.65, 0.64, 0.66, 0.84], "with_only_the_seven_nearest_put_down_to_the_array": 0.75, "with_the_array's_own_slowing": 0.52, "weight_kept_percent": 68, "on_the_dopant_percent": 1.8, "mostly_in_its_shell": "p", "on_the_replaced_atom_when_undoped_percent": 2.7}, "scattering_potential_for_holes_eV_ang3": 26.0, "impurity_bands_in_the_gap": [{"spin": "majority", "mean_eV": 1.2, "range_eV": [0.75, 2.24], "filled_percent": 99, "on_the_dopant_percent": 34, "on_its_neighbours_percent": 29, "can_hold_electrons": 1}, {"spin": "minority", "mean_eV": 1.37, "range_eV": [0.94, 2.39], "filled_percent": 95, "on_the_dopant_percent": 34, "on_its_neighbours_percent": 29, "can_hold_electrons": 1}, {"spin": "majority", "mean_eV": 1.81, "range_eV": [1.51, 2.24], "filled_percent": 92, "on_the_dopant_percent": 30, "on_its_neighbours_percent": 25, "can_hold_electrons": 1}], "dopant's_own_levels": [{"shell": "p", "lies": "in the gap", "spin": "majority", "mean_eV": 1.62, "range_eV": [0.75, 2.24], "filled_percent": 94, "on_the_dopant_percent": 31}, {"shell": "p", "lies": "in the gap", "spin": "minority", "mean_eV": 1.78, "range_eV": [0.94, 2.39], "filled_percent": 75, "on_the_dopant_percent": 31}], "energies_looked_at_eV": [-1.0, 5.5]}, "TASK, a meta-GGA made for band gaps": {"k_mesh": "6×6×6, through Γ", "spin": "It was started with a moment, and the array's moments are all parallel. An edge's level is the two spins' mean.", "outcome": "It gives no free carriers to the host's bands. The Fermi level lies in a partly filled band of the dopant's own making.", "moment_bohr_magnetons": {"cell": 0.67, "in_the_dopant's_sphere": 0.17, "in_its_neighbours'": 0.13}, "undoped_gap_eV": 1.99, "gap_change_eV": 0.246, "conduction_edge": {"shift_eV": -0.016, "weight_kept_percent": 89, "on_the_dopant_percent": 5.7, "minority_spin_over_majority_eV": 0.031}, "valence_edge": {"shift_eV": -0.261, "weight_kept_percent": 79, "on_the_dopant_percent": 0.9, "split_in_the_majority_spin_between": [{"shift_eV": -0.268, "weight_percent": 79}, {"shift_eV": 2.155, "weight_percent": 11}], "minority_spin_over_majority_eV": 0.013}, "valence_band_at_the_level_that_one_hole_for_each_dopant_would_reach": {"slope_over_the_undoped_band's": 0.7, "at_each_pair_of_k_points": [0.64, 0.62, 0.64, 0.83], "with_only_the_seven_nearest_put_down_to_the_array": 0.73, "with_the_array's_own_slowing": 0.51, "weight_kept_percent": 67, "on_the_dopant_percent": 1.7, "mostly_in_its_shell": "p", "on_the_replaced_atom_when_undoped_percent": 2.7}, "scattering_potential_for_holes_eV_ang3": 27.0, "impurity_bands_in_the_gap": [{"spin": "majority", "mean_eV": 1.31, "range_eV": [0.85, 2.42], "filled_percent": 100, "on_the_dopant_percent": 34, "on_its_neighbours_percent": 28, "can_hold_electrons": 1}, {"spin": "minority", "mean_eV": 1.52, "range_eV": [1.07, 2.6], "filled_percent": 95, "on_the_dopant_percent": 34, "on_its_neighbours_percent": 29, "can_hold_electrons": 1}, {"spin": "majority", "mean_eV": 2.02, "range_eV": [1.64, 2.42], "filled_percent": 91, "on_the_dopant_percent": 30, "on_its_neighbours_percent": 25, "can_hold_electrons": 2}, {"spin": "minority", "mean_eV": 2.14, "range_eV": [1.83, 2.6], "filled_percent": 74, "on_the_dopant_percent": 30, "on_its_neighbours_percent": 25, "can_hold_electrons": 1}], "dopant's_own_levels": [{"shell": "p", "lies": "in the gap", "spin": "majority", "mean_eV": 1.76, "range_eV": [0.85, 2.42], "filled_percent": 95, "on_the_dopant_percent": 32}, {"shell": "p", "lies": "in the gap", "spin": "minority", "mean_eV": 1.95, "range_eV": [1.07, 2.6], "filled_percent": 74, "on_the_dopant_percent": 32}], "energies_looked_at_eV": [-1.0, 5.7]}, "LAK, a meta-GGA made for gaps and bonding": {"k_mesh": "6×6×6, through Γ", "spin": "It was started with a moment, and the array's moments are all parallel. An edge's level is the two spins' mean.", "outcome": "It gives no free carriers to the host's bands. The Fermi level lies in a partly filled band of the dopant's own making.", "moment_bohr_magnetons": {"cell": 0.91, "in_the_dopant's_sphere": 0.26, "in_its_neighbours'": 0.18}, "undoped_gap_eV": 2.132, "gap_change_eV": 0.202, "conduction_edge": {"shift_eV": -0.052, "weight_kept_percent": 88, "on_the_dopant_percent": 6.7, "minority_spin_over_majority_eV": 0.044}, "valence_edge": {"shift_eV": -0.255, "weight_kept_percent": 79, "on_the_dopant_percent": 0.9, "split_in_the_majority_spin_between": [{"shift_eV": -0.262, "weight_percent": 79}, {"shift_eV": 2.065, "weight_percent": 11}], "minority_spin_over_majority_eV": 0.015}, "valence_band_at_the_level_that_one_hole_for_each_dopant_would_reach": {"slope_over_the_undoped_band's": 0.65, "at_each_pair_of_k_points": [0.58, 0.56, 0.58, 0.82], "with_only_the_seven_nearest_put_down_to_the_array": 0.68, "with_the_array's_own_slowing": 0.46, "weight_kept_percent": 66, "on_the_dopant_percent": 1.9, "mostly_in_its_shell": "p", "on_the_replaced_atom_when_undoped_percent": 2.7}, "scattering_potential_for_holes_eV_ang3": 26.0, "impurity_bands_in_the_gap": [{"spin": "majority", "mean_eV": 1.28, "range_eV": [0.84, 2.32], "filled_percent": 100, "on_the_dopant_percent": 34, "on_its_neighbours_percent": 29, "can_hold_electrons": 1}, {"spin": "minority", "mean_eV": 1.59, "range_eV": [1.18, 2.59], "filled_percent": 94, "on_the_dopant_percent": 34, "on_its_neighbours_percent": 30, "can_hold_electrons": 1}, {"spin": "majority", "mean_eV": 1.96, "range_eV": [1.61, 2.32], "filled_percent": 98, "on_the_dopant_percent": 31, "on_its_neighbours_percent": 25, "can_hold_electrons": 2}, {"spin": "minority", "mean_eV": 2.19, "range_eV": [1.91, 2.59], "filled_percent": 70, "on_the_dopant_percent": 30, "on_its_neighbours_percent": 26, "can_hold_electrons": 1}], "dopant's_own_levels": [{"shell": "p", "lies": "in the gap", "spin": "majority", "mean_eV": 1.71, "range_eV": [0.84, 2.32], "filled_percent": 99, "on_the_dopant_percent": 32}, {"shell": "p", "lies": "in the gap", "spin": "minority", "mean_eV": 2.0, "range_eV": [1.18, 2.59], "filled_percent": 71, "on_the_dopant_percent": 31}], "energies_looked_at_eV": [-1.0, 5.8]}}, "run_times": ["PBEsol relaxation of a doped cell in VASP, 6 runs (64 atoms): 135 to 499 s each on 8 vCPUs (AMD EPYC).", "r²SCAN relaxation of a doped cell in VASP, 3 runs (54 to 64 atoms): 284 to 1,310 s each on 16 vCPUs (AMD EPYC, Intel Xeon).", "r²SCAN relaxation of a doped cell in VASP (64 atoms): 2,197 s on 32 vCPUs (AMD EPYC).", "r²SCAN bands of the doped cell in VASP, 2 runs (54 atoms): 572 to 726 s each on 32 vCPUs (AMD EPYC, Intel Xeon).", "r²SCAN stress of the doped cell in VASP (54 atoms): 1,264 s on 16 vCPUs (Intel Xeon).", "r²SCAN stress of the undoped cell in VASP (54 atoms): 946 s on 16 vCPUs (AMD EPYC).", "r²SCAN bands of the undoped cell in VASP (54 atoms): 310 s on 32 vCPUs (AMD EPYC).", "TASK bands of the doped cell in VASP (54 atoms): 581 s on 32 vCPUs (AMD EPYC).", "TASK bands of the undoped cell in VASP (54 atoms): 314 s on 32 vCPUs (AMD EPYC).", "LAK bands of the doped cell in VASP (54 atoms): 490 s on 32 vCPUs (AMD EPYC).", "LAK bands of the undoped cell in VASP (54 atoms): 328 s on 32 vCPUs (AMD EPYC).", "HSE06 bands of the doped cell in VASP (54 atoms): 1,674 s on 32 vCPUs (Intel Xeon).", "HSE06 bands of the undoped cell in VASP (54 atoms): 914 s on 32 vCPUs (AMD EPYC)."]}